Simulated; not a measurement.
{"formula": "Li2SrGeS4", "space_group": "I-42m", "property": "dielectric response", "method": {"name": "r²SCAN perturbation theory, at 0 K", "program": "dft", "known_error": "In our tests against measurements, in r²SCAN, electronic permittivities of main-group and closed-shell compounds were typically 4% too high (65 crystals), and static ones under 20 were 4% off (85, mostly measured at room temperature)."}, "notes": ["The indices and the reflectance, at normal incidence, hold well below the gap and above the vibrations, and the polarisability is by Clausius and Mossotti's relation. A single permittivity is a mean over directions, and the single index and the reflectance follow from the mean electronic permittivity. The principal indices are listed lowest first, and the birefringence is their spread.", "Tensors have x along a and y in the plane of a and b, and a Born tensor is that of the atom at its site's listed position, with a row for each direction of the field.", "The listed frequencies are harmonic, at Γ and transverse, with each degenerate set given once. Stability away from Γ wasn't calculated.", "The static permittivity is for a cell that keeps its shape, so it leaves out any part from a piezoelectric strain.", "The remaining notes are on the crystal's structure and ground state.", "The gap in r²SCAN is typically 20 to 30% too narrow, by our tests."], "values": {"static_permittivity": 9.13, "electronic_permittivity": 4.54, "ionic_permittivity": 4.59, "refractive_index": 2.13, "principal_refractive_indices": [2.124, 2.134, 2.134], "birefringence": 0.01, "reflectance_below_the_gap": 0.13, "electronic_polarisability_Å3_per_formula_unit": 21.8, "static_permittivity_tensor": [[8.74, 0, 0], [0, 8.74, 0], [0, 0, 9.9]], "electronic_permittivity_tensor": [[4.55, 0, 0], [0, 4.55, 0], [0, 0, 4.51]], "born_charges_e": [{"site": "Li", "mean": 1.06, "tensor": [[1.22, 0.21, 0], [-0.21, 1.22, 0], [0, 0, 0.75]]}, {"site": "Sr", "mean": 2.55, "tensor": [[2.43, 0, 0], [0, 2.43, 0], [0, 0, 2.78]]}, {"site": "Ge", "mean": 2.82, "tensor": [[2.73, 0, 0], [0, 2.73, 0], [0, 0, 2.99]]}, {"site": "S", "mean": -1.87, "tensor": [[-1.9, -0.35, 0.08], [-0.35, -1.9, 0.08], [0.15, 0.15, -1.81]]}], "infrared_active_frequencies_cm-1": [107, 114, 160, 193, 207, 229, 354, 368, 394, 396], "permittivity_that_each_adds": [0.71, 0.62, 0.45, 0.35, 0.91, 0.12, 0.03, 1.03, 0.15, 0.22], "other_optical_frequencies_cm-1": [191, 193, 219, 256, 367], "highest_polar_longitudinal_frequency_cm-1": 450}, "structure": {"cell": {"a": 6.56, "c": 7.822}, "sites": [["Li", "4d", 0, 0.5, 0.25], ["Sr", "2a", 0, 0, 0], ["Ge", "2b", 0, 0, 0.5], ["S", "8i", 0.1959, 0.1959, 0.3379]], "relaxed_in": "r²SCAN", "starting_structure": "a measured one from the Crystallography Open Database"}, "ground_state": {"method": "r²SCAN", "program": "dft", "energy_above_hull_meV_per_atom": 0, "magnetic_order": "none"}, "notes_on_the_results": {"notes": ["Of the 4.59 that the ions add to the mean permittivity, 1.03 comes from the vibration at 368 cm⁻¹ (kinetic energy 81% Li and 17% S), 0.91 from that at 207 cm⁻¹ (71% Li and 27% S) and 0.71 from that at 107 cm⁻¹ (59% Sr, 28% S and 11% Ge). The polar vibrations' mean frequency, weighted by what each adds and taken over inverse squares, is 165 cm⁻¹.", "The lowest optical vibration's kinetic energy is 59% Sr, 28% S and 11% Ge, and the highest one's 69% S and 28% Ge."]}, "run_times": {"this_property": ["r²SCAN DFPT Γ-point phonons, permittivity and Born charges with their ground state (8 atoms, 5×5×5 k-mesh, further k-points of its own for the field's response): 18 s on 16 vCPUs (AMD EPYC)."]}}